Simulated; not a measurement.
{"formula": "Sr3S2Cl2", "space_group": "C2/m", "property": "relaxed structure and formation energy", "method": {"name": "r²SCAN+rVV10", "program": "dft"}, "notes": ["A learned potential took the relaxation's first steps, and DFT finished it. No distortion of lower symmetry was looked for, except any that an order of spins or orbitals brings, so the crystal may be unstable against one.", "The hull is built from a list of measured and predicted phases of these elements, in the same method. Most of those were relaxed by a learned potential and then loosely by DFT, which in a few left the potential's cell as it was.", "A label such as Sr1 counts that element's sites, in the structure's order.", "Our list of phases has no other structure of this formula, so none was compared.", "The gap in r²SCAN+rVV10 is typically 20 to 30% too narrow, by our tests."], "values": {"formation_energy_eV_per_atom": -2.585, "energy_above_hull_meV_per_atom": 94, "cohesive_energy_eV_per_atom": 4.67, "band_gap_eV": 3.62, "gap_is_direct": false, "least_direct_gap_eV": 3.86, "density_g_per_cm3": 3.0, "volume_Å3_per_atom": 31.45, "magnetic_order": "none", "dimensions_of_bonding": 3, "is_polar": false, "nearest_neighbours_Å": {"Sr–S": 2.92, "Sr–Cl": 2.96}, "neighbours": {"Sr1": "4 S at 2.97 Å and 2 Cl at 2.98 Å [SrS₄Cl₂ octahedron, angles 84 to 96°]", "Sr2": "3 S (2 at 2.92 and 1 at 2.95 Å) and 3 Cl (1 at 2.96 and 2 at 2.99 Å) [SrS₃Cl₃ octahedron, angles 78 to 107°]", "S": "5 Sr (2 at 2.92, 1 at 2.95 and 2 at 2.97 Å)", "Cl": "4 Sr (1 at 2.96, 1 at 2.98 and 2 at 2.99 Å)"}, "lowest_mixture_of_other_formulas": [{"formula": "SrS", "space_group": "Fm-3m", "share_of_atoms": 0.571, "formation_energy_eV_per_atom": -2.489, "structure_is_from": "the Materials Project"}, {"formula": "SrCl2", "space_group": "Pnma", "share_of_atoms": 0.429, "formation_energy_eV_per_atom": -2.932, "structure_is_by_analogy": true}], "energy_above_that_mixture_meV_per_atom": 94}, "structure": {"cell": {"a": 14.204, "b": 4.227, "c": 7.575, "beta": 104.52}, "sites": [["Sr", "2a", 0, 0, 0], ["Sr", "4i", 0.226, 0, 0.7555], ["S", "4i", 0.3768, 0, 0.1038], ["Cl", "4i", 0.1507, 0, 0.3544]], "relaxed_in": "r²SCAN+rVV10", "before_relaxation": {"source": "a calculated one from the Alexandria database", "space_group": "C2/m", "cell": {"a": 14.364, "b": 4.263, "c": 7.667, "beta": 103.97}, "sites": [["Sr", "2a", 0, 0, 0], ["Sr", "4i", 0.2263, 0, 0.7572], ["S", "4i", 0.3756, 0, 0.0998], ["Cl", "4i", 0.151, 0, 0.355]]}}, "notes_on_the_results": {"notes": ["Through its 4 S and 2 Cl, Sr1 shares edges with 8 Sr, and corners with 6 Sr (Sr–Cl/S–Sr 156 to 173°). Through its 3 S and 3 Cl, Sr2 shares edges with 9 Sr, and corners with 3 Sr (Sr–Cl/S–Sr 156 to 173°).", "The formation energy is relative to fcc Sr (ferromagnetic in r²SCAN+rVV10, unlike the real metal; the moments lower that metal by about 8 meV per Sr atom), orthorhombic S₈ and Cl₂ molecules.", "The SrCl₂ in the mixture lies 9 meV per atom below a measured form, which is in space group Fm-3m (COD 1541509).", "No moments survive from a start with parallel spins.", "The band gap is indirect, from the zone-boundary point k = (0, 0, 0.5) to the zone-boundary point k = (1, 0, 0). The least direct gap lies at the zone-boundary point k = (1, 0, 0). Here k is in the reciprocal axes of the conventional cell."], "on_the_method": {"known_error": "On compounds with a large volume per atom in our tests, it missed measured formation enthalpies by 0.06 eV per atom and volumes by 1.7% on average. Its competing phases and elements may have used any of our builds. Put on one zero, their energies agreed within 0.13 meV per atom in nine of ten, but about one magnetic run in fifty ended in another state."}}, "run_times": {"relaxation_and_ground_state": ["The learned potential PET-MAD, first guess at the structure, which DFT may not use (7 atoms): 11 s on 4 vCPUs (Intel Xeon).", "r²SCAN+rVV10 single point, 2 runs (7 atoms): 20 s (48 k-points, spin-polarised) and 29 s (200 k-points) on 4 vCPUs (Intel Xeon).", "r²SCAN+rVV10 relaxation (7 atoms, 48 k-points, 5 steps): 21 s on 4 vCPUs (Intel Xeon).", "r²SCAN+rVV10 single point with band energies (7 atoms, 48 k-points, bands at 98 k-points): 11 s on 16 vCPUs (Intel Xeon).", "r²SCAN+rVV10 single point with band energies (7 atoms, 48 k-points, bands at 26 k-points): 9 s on 4 vCPUs (Intel Xeon).", "Together these used 8.9 vCPU-minutes."]}}